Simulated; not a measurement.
{"formula": "SrLa3Mn3CrO12", "space_group": "R3", "property": "orbital make-up of the electronic states", "method": {"name": "r²SCAN+U (U = 1.7 eV on Mn and 1 eV on Cr), with Löwdin's projections of the states", "program": "our DFT code", "known_error": "In our tests on eleven compounds of Cr to Ni, VASP's U, which acts on other orbitals than our DFT code's, gave the d states 1 to 9 points more of the valence edge, in one made the lowest empty state another band's, and moved the d states' centre up by up to 0.4 eV and the anion's p down by up to 0.6 in the five where those were compared, while another choice of orbitals often changes a share by 10 to 60% of itself."}, "notes": ["Our DFT code projects the states on free atoms' orbitals, made orthogonal by Löwdin's method, and our own script averages over energy, so counts and shares are approximate.", "A shell's centre is the mean energy of the middle 80% of its filled states, over all its element's atoms, and its marks are the means around their 10% and 90% points. Its count includes its share of the bonds, so a formally empty shell has one too.", "What a shell has below the lowest energy that is counted, as in the 2s bands of N, O and F, is left out, so its count can be short.", "Energies are from the valence-band top, and states are counted down to −12 eV. A shell may have gaps between its marks, so its centre is a mean and needn't be a level. Weight in a distant band can pull a mark far out, and the centre too.", "The U lowers the filled states of the shell that it acts on and raises the empty ones, so these figures depend on its size.", "The shares of the highest filled and the lowest empty state are means over any states that are degenerate with them. Those within 0.3 eV can differ, since a flatter band nearby can outweigh that state.", "The rest of the states lies in shells that aren't named, such as most elements' outer s, or in no orbital, as between the atoms. Most metals' empty p shells aren't projected on, so their neighbours' counts and shares take in part of that weight.", "The empty d shell of Sr is projected on for the shares, and not for the counts.", "The d shells of Sr and La are wide enough to take in part of the neighbours' states, so their weight in the filled states can be too high.", "The f shell of La is empty in the free atom, so its count is mixed in from other states, and its weight in the filled states depends much on the projection.", "The remaining notes are on the crystal's structure and ground state.", "In our tests on oxides, the gap in r²SCAN with a U missed measured ones by 0.5 eV on average, and was about as often too wide as too narrow.", "r²SCAN+U can choose the wrong magnetic order, or give one to a crystal that really has none."], "values": {"filled_shells": {"La 5d": {"electrons_per_atom": 1.1, "centre_eV": -4.19, "lower_mark_eV": -6.1, "upper_mark_eV": -2.2}, "La 4f": {"electrons_per_atom": 0.2, "centre_eV": -3.26, "lower_mark_eV": -5.5, "upper_mark_eV": -1.9}, "Mn 3d": {"electrons_per_atom": 4.9, "centre_eV": -4.49, "lower_mark_eV": -6.4, "upper_mark_eV": -1.4}, "Cr 3d": {"electrons_per_atom": 4.1, "centre_eV": -3.02, "lower_mark_eV": -5.7, "upper_mark_eV": -0.9}, "O 2p": {"electrons_per_atom": 5.0, "centre_eV": -3.82, "lower_mark_eV": -6.1, "upper_mark_eV": -2.0}}, "shares_within_0.3_eV_of_the_valence_band_top_percent": {"Mn 3d": 56, "O 2p": 34, "Cr 3d": 1, "La 5d": 1, "the rest": 8}, "shares_within_0.3_eV_of_the_conduction_band_bottom_percent": {"Mn 3d": 51, "O 2p": 31, "Cr 3d": 6, "La 4f": 1, "La 5d": 1, "the rest": 10}, "shares_of_the_highest_filled_state_percent": {"Mn 3d": 55, "O 2p": 36, "La 5d": 1, "the rest": 8}, "shares_of_the_lowest_empty_state_percent": {"Mn 3d": 52, "O 2p": 26, "Cr 3d": 9, "La 4f": 1, "La 5d": 1, "the rest": 12}, "other_spins_edge_below_the_valence_band_top_eV": 0.8, "other_spins_edge_above_the_conduction_band_bottom_eV": 1.57, "top_and_bottom_have_opposite_spins": false}, "structure": {"cell": {"a": 5.517, "c": 26.697}, "sites": [["Sr", "3a", 0, 0, 0.0002], ["La", "3a", 0, 0, 0.252], ["La", "3a", 0, 0, 0.4993], ["La", "3a", 0, 0, 0.7481], ["Mn", "3a", 0, 0, 0.3752], ["Mn", "3a", 0, 0, 0.6252], ["Mn", "3a", 0, 0, 0.8744], ["Cr", "3a", 0, 0, 0.1249], ["O", "9b", 0.0033, 0.5577, 0.4999], ["O", "9b", 0.0103, 0.5451, 0.0012], ["O", "9b", 0.114, 0.3405, 0.085], ["O", "9b", 0.1169, 0.3399, 0.5806]], "relaxed_in": "r²SCAN+U (U = 1.7 eV on Mn and 1 eV on Cr)", "starting_structure": "a calculated one from the Alexandria database"}, "ground_state": {"method": "r²SCAN+U", "program": "our DFT code", "energy_above_hull_meV_per_atom": 9, "magnetic_order": "ferrimagnetic"}, "run_times": {"this_property": ["Our DFT code, r²SCAN+U single point with density of states, 2 runs (20 atoms, 6×6×6 k-mesh, 12×12×12 k-mesh for the density of states, spin-polarised): 3.4 to 3.8 min each on 16 vCPUs (AMD EPYC).", "Of these, the runs added for the analysis of the shells (methods run: r²SCAN+U) used 60 vCPU-minutes.", "Of these, the runs added for the analysis of the band edges (methods run: r²SCAN+U) used 54 vCPU-minutes.", "A calculation may also rest on runs that weren't added for it."]}}